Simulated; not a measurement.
{"formula": "CuZn11Mo12O48", "space_group": "P1", "property": "relaxed structure and formation energy", "method": {"name": "r²SCAN", "program": "dft", "known_error": "On oxides and halides in our tests, it missed measured formation enthalpies by 0.07 eV per atom and volumes by 1% on average. Its competing phases and elements may have used any of our builds. Put on one zero, their energies agreed within 0.13 meV per atom in nine of ten, but about one magnetic run in fifty ended in another state."}, "notes": ["A learned potential took the relaxation's first steps, and DFT finished it. No distortion of lower symmetry was looked for, except any that an order of spins or orbitals brings, so the crystal may be unstable against one.", "The hull is built from a list of measured and predicted phases of these elements, in the same method. Most of those were relaxed by a learned potential and then loosely by DFT, which in a few left the potential's cell as it was.", "In our tests the cohesive energies of 22 transition metals missed by 0.4 eV per atom on average, and a compound carries its elements' errors in proportion.", "A label such as Zn1 counts that element's sites, in the structure's order.", "The formation energy is relative to fcc Cu, hcp Zn, bcc Mo and O₂ molecules.", "Our list of phases has no other structure of this formula, so none was compared.", "The relaxed crystal is itself among the listed phases, one from the Materials Project.", "r²SCAN can choose the wrong magnetic order, or give one to a crystal that really has none."], "caution": "Some of these results are doubtful; see the notes after them.", "structure": {"cell": {"a": 9.716, "b": 10.132, "c": 11.878, "alpha": 114.12, "beta": 100.9, "gamma": 94.15}, "sites": [["Cu", "1a", 0.0009, 0.0049, 0.0024], ["Zn", "1a", 0.0486, 0.1795, 0.8462], ["Zn", "1a", 0.0846, 0.3603, 0.4971], ["Zn", "1a", 0.1371, 0.556, 0.3554], ["Zn", "1a", 0.1925, 0.7581, 0.9921], ["Zn", "1a", 0.4363, 0.7785, 0.8462], ["Zn", "1a", 0.4962, 0.9811, 0.4864], ["Zn", "1a", 0.5479, 0.1778, 0.3459], ["Zn", "1a", 0.5864, 0.3599, 0.9956], ["Zn", "1a", 0.6389, 0.5554, 0.8546], ["Zn", "1a", 0.6963, 0.7564, 0.4964], ["Zn", "1a", 0.9365, 0.7801, 0.347], ["Mo", "1a", 0.1958, 0.0262, 0.2893], ["Mo", "1a", 0.2198, 0.8942, 0.6197], ["Mo", "1a", 0.2998, 0.4288, 0.7996], ["Mo", "1a", 0.3373, 0.1073, 0.0418], ["Mo", "1a", 0.4113, 0.6468, 0.2206], ["Mo", "1a", 0.436, 0.5107, 0.5498], ["Mo", "1a", 0.7009, 0.0241, 0.7939], ["Mo", "1a", 0.7186, 0.8908, 0.1189], ["Mo", "1a", 0.7981, 0.4286, 0.3002], ["Mo", "1a", 0.8343, 0.1072, 0.5441], ["Mo", "1a", 0.9151, 0.6459, 0.7217], ["Mo", "1a", 0.9366, 0.5124, 0.0516], ["O", "1a", 0.0034, 0.5155, 0.6258], ["O", "1a", 0.0382, 0.7808, 0.8601], ["O", "1a", 0.0355, 0.625, 0.0078], ["O", "1a", 0.0959, 0.9136, 0.3324], ["O", "1a", 0.1015, 0.7528, 0.4771], ["O", "1a", 0.1267, 0.0231, 0.7091], ["O", "1a", 0.1453, 0.9578, 0.1155], ["O", "1a", 0.155, 0.1227, 0.9846], ["O", "1a", 0.1529, 0.1991, 0.3562], ["O", "1a", 0.1965, 0.3414, 0.8612], ["O", "1a", 0.2403, 0.3464, 0.6336], ["O", "1a", 0.2513, 0.5061, 0.4875], ["O", "1a", 0.2821, 0.6187, 0.8625], ["O", "1a", 0.2812, 0.5563, 0.2623], ["O", "1a", 0.3042, 0.8089, 0.7085], ["O", "1a", 0.3253, 0.7359, 0.1359], ["O", "1a", 0.351, 0.9824, 0.5773], ["O", "1a", 0.3564, 0.9183, 0.9823], ["O", "1a", 0.3802, 0.0304, 0.3515], ["O", "1a", 0.3926, 0.1919, 0.2081], ["O", "1a", 0.4406, 0.1957, 0.9811], ["O", "1a", 0.4821, 0.5855, 0.7223], ["O", "1a", 0.4817, 0.4098, 0.8508], ["O", "1a", 0.4792, 0.3369, 0.4875], ["O", "1a", 0.5029, 0.519, 0.1274], ["O", "1a", 0.5312, 0.7855, 0.3641], ["O", "1a", 0.5359, 0.6208, 0.5041], ["O", "1a", 0.5981, 0.9139, 0.8371], ["O", "1a", 0.5991, 0.7496, 0.9771], ["O", "1a", 0.6274, 0.0217, 0.2097], ["O", "1a", 0.6525, 0.1241, 0.4889], ["O", "1a", 0.6549, 0.1962, 0.8552], ["O", "1a", 0.6542, 0.9519, 0.6211], ["O", "1a", 0.6958, 0.3404, 0.362], ["O", "1a", 0.7379, 0.3458, 0.1342], ["O", "1a", 0.7515, 0.5047, 0.9881], ["O", "1a", 0.7795, 0.6183, 0.3627], ["O", "1a", 0.7849, 0.5573, 0.7657], ["O", "1a", 0.8016, 0.805, 0.2077], ["O", "1a", 0.8298, 0.7376, 0.6386], ["O", "1a", 0.8502, 0.9755, 0.0746], ["O", "1a", 0.8535, 0.918, 0.4804], ["O", "1a", 0.8859, 0.0344, 0.8649], ["O", "1a", 0.8909, 0.1886, 0.7108], ["O", "1a", 0.9388, 0.1961, 0.4847], ["O", "1a", 0.9802, 0.4097, 0.3508], ["O", "1a", 0.9807, 0.5861, 0.2241], ["O", "1a", 0.9829, 0.34, 0.9899]], "relaxed_in": "r²SCAN", "before_relaxation": {"source": "a calculated one from the Materials Project", "space_group": "P1", "cell": {"a": 9.881, "b": 10.345, "c": 12.091, "alpha": 114.36, "beta": 101.01, "gamma": 93.99}, "sites": [["Cu", "1a", 0, 0, 0], ["Zn", "1a", 0.0493, 0.1787, 0.8468], ["Zn", "1a", 0.084, 0.3608, 0.4964], ["Zn", "1a", 0.1371, 0.5553, 0.3543], ["Zn", "1a", 0.1914, 0.7559, 0.9927], ["Zn", "1a", 0.4384, 0.7802, 0.8468], ["Zn", "1a", 0.4967, 0.9824, 0.488], ["Zn", "1a", 0.5497, 0.1788, 0.3471], ["Zn", "1a", 0.5848, 0.3593, 0.9949], ["Zn", "1a", 0.6378, 0.5551, 0.8539], ["Zn", "1a", 0.6953, 0.756, 0.4961], ["Zn", "1a", 0.9387, 0.7809, 0.347], ["Mo", "1a", 0.1972, 0.0253, 0.2896], ["Mo", "1a", 0.2215, 0.8927, 0.6203], ["Mo", "1a", 0.2983, 0.4291, 0.7997], ["Mo", "1a", 0.3358, 0.1075, 0.0419], ["Mo", "1a", 0.4119, 0.6459, 0.2216], ["Mo", "1a", 0.4354, 0.5124, 0.5507], ["Mo", "1a", 0.701, 0.0242, 0.7929], ["Mo", "1a", 0.7219, 0.8923, 0.1196], ["Mo", "1a", 0.7981, 0.4293, 0.2996], ["Mo", "1a", 0.8354, 0.1083, 0.5427], ["Mo", "1a", 0.9126, 0.6446, 0.7214], ["Mo", "1a", 0.9353, 0.5124, 0.051], ["O", "1a", 0.0039, 0.5161, 0.6274], ["O", "1a", 0.0332, 0.7799, 0.8622], ["O", "1a", 0.0344, 0.6244, 0.0081], ["O", "1a", 0.0993, 0.9139, 0.3338], ["O", "1a", 0.1026, 0.7527, 0.4761], ["O", "1a", 0.1295, 0.0202, 0.7129], ["O", "1a", 0.1468, 0.9542, 0.1147], ["O", "1a", 0.1523, 0.1239, 0.9882], ["O", "1a", 0.1516, 0.1969, 0.3546], ["O", "1a", 0.1958, 0.3402, 0.8599], ["O", "1a", 0.2385, 0.3469, 0.6335], ["O", "1a", 0.2501, 0.5033, 0.4852], ["O", "1a", 0.2802, 0.6185, 0.8638], ["O", "1a", 0.2818, 0.5553, 0.2623], ["O", "1a", 0.3066, 0.8048, 0.7057], ["O", "1a", 0.3263, 0.7342, 0.1364], ["O", "1a", 0.352, 0.9826, 0.5794], ["O", "1a", 0.3554, 0.9189, 0.9792], ["O", "1a", 0.3821, 0.0335, 0.3551], ["O", "1a", 0.3945, 0.1897, 0.2083], ["O", "1a", 0.4375, 0.1977, 0.9823], ["O", "1a", 0.4801, 0.5858, 0.7237], ["O", "1a", 0.4809, 0.4108, 0.8515], ["O", "1a", 0.482, 0.3406, 0.4879], ["O", "1a", 0.504, 0.5183, 0.129], ["O", "1a", 0.5309, 0.7855, 0.3659], ["O", "1a", 0.534, 0.6243, 0.5072], ["O", "1a", 0.5989, 0.9137, 0.8349], ["O", "1a", 0.6024, 0.7524, 0.9761], ["O", "1a", 0.6302, 0.0204, 0.2127], ["O", "1a", 0.6527, 0.1262, 0.4904], ["O", "1a", 0.6528, 0.1953, 0.8542], ["O", "1a", 0.6548, 0.9523, 0.6198], ["O", "1a", 0.6956, 0.3402, 0.3597], ["O", "1a", 0.7379, 0.347, 0.1334], ["O", "1a", 0.7499, 0.5032, 0.9858], ["O", "1a", 0.7792, 0.6186, 0.3633], ["O", "1a", 0.7816, 0.5548, 0.7628], ["O", "1a", 0.8068, 0.8045, 0.2054], ["O", "1a", 0.8279, 0.7352, 0.6373], ["O", "1a", 0.852, 0.9805, 0.0771], ["O", "1a", 0.8545, 0.9193, 0.4783], ["O", "1a", 0.8867, 0.034, 0.8633], ["O", "1a", 0.8952, 0.1892, 0.7092], ["O", "1a", 0.9379, 0.1971, 0.4826], ["O", "1a", 0.9805, 0.4105, 0.3509], ["O", "1a", 0.9805, 0.5859, 0.2241], ["O", "1a", 0.9822, 0.3407, 0.9881]]}}, "values": {"formation_energy_eV_per_atom": -1.954, "energy_above_hull_meV_per_atom": 2, "cohesive_energy_eV_per_atom": 5.06, "band_gap_eV": 1.68, "density_g_per_cm3": 4.34, "volume_Å3_per_atom": 14.35, "magnetic_order": "ferromagnetic", "kind_of_order_is_decided_in_this_method": false, "net_moment_μB_per_formula_unit": 1.0, "dimensions_of_bonding": 3, "is_polar": true, "nearest_neighbours_Å": {"Mo–O": 1.72, "Cu–O": 1.89, "Zn–O": 1.93}, "neighbours": {"Cu": "5 O (4 at 1.89 to 1.98 and 1 at 2.32 Å)", "Zn1, Zn2, Zn4, Zn5, Zn7, Zn8, Zn10 and Zn11": "6 O at 1.99 to 2.25 Å [ZnO₆ octahedron, uneven bonds, angles 76 to 104°]", "Zn3, Zn6 and Zn9": "5 O at 1.93 to 2.13 Å [distorted ZnO₅ trigonal bipyramid]", "Mo1, Mo2, Mo3, Mo4, Mo5, Mo6, Mo7, Mo8, Mo9, Mo10, Mo11 and Mo12": "4 O at 1.72 to 1.84 Å [MoO₄ tetrahedron, angles 106 to 115°]", "O1, O3, O4, O6, O9, O10, O11, O14, O15, O16, O17, O20, O21, O24, O25, O27, O28, O30, O32, O34, O35, O38, O39, O40, O44, O45 and O48": "1 Mo at 1.72 to 1.77 Å and 1 Zn at 1.93 to 2.08 Å (Mo–O–Zn 137 to 173°)", "O2": "1 Mo at 1.78 Å, 1 Zn at 2.05 Å (Mo–O–Zn 131°) and 1 Cu at 2.32 Å", "O5, O12, O13, O19, O22, O23, O26, O29, O31, O33, O36, O46 and O47": "1 Mo at 1.79 to 1.82 Å and 2 Zn at 2.00 to 2.22 Å", "O7, O8 and O43": "1 Mo at 1.81 to 1.84 Å, 1 Cu at 1.94 to 1.98 Å and 1 Zn at 2.08 to 2.18 Å", "O18, O37 and O42": "1 Mo at 1.79 Å and 2 Zn (1 at 1.99 to 2.00 and 1 at 2.24 to 2.25 Å)", "O41": "1 Mo at 1.76 Å and 1 Cu at 1.89 Å (Mo–O–Cu 162°)"}, "shortest_distances_of_other_pairs_Å": {"Cu–Zn": 3.11, "Zn–Zn": 3.12, "Cu–Mo": 3.24, "Zn–Mo": 3.27, "Mo–Mo": 3.81}, "lowest_mixture_of_other_formulas": [{"formula": "ZnMoO4", "space_group": "P2/c", "share_of_atoms": 0.917, "formation_energy_eV_per_atom": -1.983, "structure_is_from": "the Materials Project"}, {"formula": "CuMoO4", "space_group": "P-1", "share_of_atoms": 0.083, "formation_energy_eV_per_atom": -1.65, "structure_is_from": "the Materials Project"}], "energy_above_that_mixture_meV_per_atom": 2}, "notes_on_the_results": {"notes": ["Through its 5 O, Cu shares edges with 2 Zn, and corners with 5 Mo. Through its 5 to 6 O, each Zn shares edges with 0 to 1 Cu and 0 to 2 Zn, and corners with 5 to 6 Mo. Through its 4 O, each Mo shares corners with 0 to 1 Cu and 4 to 6 Zn.", "The ZnMoO₄ in the mixture lies 2 meV per atom below a measured form, which is in space group P-1 (COD 1528282).", "The magnetic order is undecided, since the lowest states are too close to rank with confidence. The spins lie 9.7 Å or more apart and hardly couple, so they would be paramagnetic at all but the lowest temperatures.", "Whether the band gap is direct is left open, since the calculated cell is nearly 2 copies of a smaller one, whose bands it folds together.", "Without a U, the gap in r²SCAN of a compound with moments on an open d shell can be several times too narrow."]}, "run_times": {"relaxation_and_ground_state": ["The learned potential PET-MAD, first guess at the structure, which DFT may not use (72 atoms): 51 s on 4 vCPUs (AMD EPYC).", "r²SCAN single point, 6 runs: from 1.8 min (72 atoms, 8 k-points, spin-polarised, light settings) to 9.7 min (144 atoms, 4 k-points, spin-polarised, light settings) on 4 vCPUs (Intel Xeon), summing to 30 min.", "r²SCAN single point, 9 runs (spin-polarised): from 22 s (72 atoms, 8 k-points, light settings) to 3.1 min (72 atoms, 45 k-points) on 16 vCPUs, summing to 11 min.", "r²SCAN single point, 2 runs (144 atoms, spin-polarised): 5 s (4 k-points, light settings) and 14 s (24 k-points) on one H100 GPU.", "r²SCAN relaxation (72 atoms, 12 k-points, spin-polarised, 6 steps): 8 s on one H100 GPU.", "r²SCAN single point with band energies (72 atoms, 48 k-points, bands at 77 k-points, spin-polarised): 7.8 min on 16 vCPUs (AMD EPYC).", "r²SCAN single point with band energies (72 atoms, 48 k-points, bands at 69 k-points, spin-polarised): 15 s on one H100 GPU.", "Together these used 7.0 vCPU-hours and 41 s of an H100."]}}